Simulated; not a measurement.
{"reaction": "SiMe4 + HF → SiMe3F + CH4", "what": "Exchange of Me in tetramethylsilane with HF, in the gas", "ligands": {"Me": "methyl"}, "about": "Each species is calculated as one uncharged molecule in vacuum, in its lowest form found, whatever its form in a real solid, liquid or vapour. Molecules are chosen to fill series, and some have never been made.", "series": ["Exchange of Me in MMe4 with HF, in the gas", "Exchange of X in SiMe3X with HF, in the gas", "Exchange of X in SiX4 with HF, in the gas", "Exchange of Me in SiMe3Z with HF, in the gas", "Exchange of Me in SiMeZ3 with HF, in the gas", "Exchange of Me in SiMe4 with a co-reactant, in the gas"], "method": {"program": "The DFT code, in Gaussian basis sets, with all electrons and scalar relativity (X2C).", "structures": "Shapes, conformers and spins were searched with the learned potential OrbMol-v2. The lowest few of each spin were then relaxed in PBE0-D3(BJ), which also gave the harmonic vibrations. That used x2c-TZVPPall on C and H, and the energies' basis on other atoms.", "energies": "Single points on those structures, each with a search for lower electronic states, in x2c-TZVPPall (quadruple zeta from K on) with added diffuse functions, and with no counterpoise correction. Open shells are unrestricted, and so is a singlet where that lowers it. Each species has the spin that is lowest in ωB97M-V, which is the main method. ωB97M(2) is a double hybrid.", "CCSD(T)": "On restricted Hartree–Fock orbitals, in x2c-TZVPPall, plus MP2's change on going to x2c-QZVPPall with added diffuse functions. Hf to Hg instead have cc-pwCVTZ-PP and cc-pwCVQZ-PP, with core potentials. The valence is correlated, with any shells just under it, and the rest is frozen. It isn't extrapolated to a complete basis.", "thermal_terms": "An ideal gas at 1 bar, of rigid rotors with PBE0-D3(BJ)'s unscaled harmonic vibrations. The entropy of modes under about 100 cm⁻¹ is damped by Grimme's formula. Only one conformer counts, so entropies and free energies of floppy molecules are rough. All the methods share these terms, and the spin–orbit shift.", "charges_and_bond_orders": "Intrinsic charges and spin populations come from the DFT code's own form of intrinsic atomic orbitals, and bond orders are Wiberg–Mayer indices in similar orbitals.", "spin_orbit_coupling": "Only degenerate radicals' first-order lowering is counted, from their PBE0 orbitals, or for a free atom from the DFT code's built-in PBE atom."}, "check_against_measurements": "On 30 measured exchange enthalpies (nearly all the mean, per ligand, of replacing all of a centre's halides, methyls or hydrides with HF or water), ωB97M-V is off by a mean of 5 kJ/mol (11%), and passes the marks that were set beforehand. Its changes between like molecules are 19% off, and 58 of the 58 clear ones have the right sign. The other methods' mean errors are PBE0-D3(BJ) 15% on 32, r²SCAN-D4 10% on 32, ωB97M(2) 9.7%, CCSD(T) 7.6%. Cases that the two ωB97M functionals were probably fitted to don't count for those.", "check_of_the_search": "Of 139 random reactions that were searched again, with 2.5 times the effort and other random starts, 0 of 263 species and 2 of 32 saddles came out over 4 kJ/mol lower. The largest fall in a barrier was 41 kJ/mol (13%). The reaction enthalpies moved by a mean of 0.1 kJ/mol (0.04%). That leaves out 1 whose repeat hadn't ended.", "products_less_reactants": {"enthalpy_at_298_K_kJ_per_mol": {"ωB97M-V": -152.7, "PBE0-D3(BJ)": -143.6, "r²SCAN-D4": -157.8, "ωB97M(2)": -152.4, "CCSD(T)": -152.3}, "agreement": "The 5 values agree on its sign. They span 14 kJ/mol, or 9% of ωB97M-V's.", "its_parts_kJ_per_mol": {"ωB97M-V electronic energy": -155.3, "spin–orbit shift": 0.0, "PBE0-D3(BJ) zero-point energy": 3.9, "heating to 298 K": -1.3}, "PBE0-D3(BJ)_entropy_at_298_K_J_per_mol_K": 8, "ωB97M-V_Gibbs_energy_at_1_bar_kJ_per_mol": {"298 K": -155, "500 K": -156, "700 K": -156}, "D3(BJ)_dispersion's_part_of_PBE0's_value_kJ_per_mol": 5.8}, "barrier": {"path": "One step, in the reactant's spin, in which one molecule of the co-reactant binds to the centre, and passes a hydrogen to the leaving ligand's donor atom. No other mechanism was searched, and one may be faster. Any complex of the two reactants isn't calculated here. Where a Lewis acid meets a base such as NH3 or H2O, the barrier from their complex can be higher by 100 kJ/mol or more.", "search": "It's the lowest found in 16 tries with the learned potential OrbMol-v2, refined in PBE0-D3(BJ). Only the potential's own saddle, which lies close by, was followed downhill to both sides.", "check_against_measurements": "This kind of step is unchecked, as the check had no such case. A check on 9 measured activation energies (of β-hydride elimination from alkyls of B, Al and Ga, and of the decay of SiH4, Si2H6 and GeH4) missed its marks, as only 5 gave a saddle in PBE0. With ωB97M-V added for such saddles, 9 of the same cases give one, and ωB97M-V is off by a mean of 10 kJ/mol (6.3%), and most on Si2H6, whose saddle lies under its products. Its changes between like molecules are 83% off, and too few are clear for a verdict.", "from_the_separate_reactants_to_the_saddle_without_tunnelling": {"enthalpy_at_298_K_kJ_per_mol": {"ωB97M-V": 141.2, "PBE0-D3(BJ)": 138.3, "r²SCAN-D4": 126.3, "ωB97M(2)": 149.5, "CCSD(T)": 155.3}, "agreement": "The 5 values agree on its sign. They span 29 kJ/mol, or 21% of ωB97M-V's.", "its_parts_kJ_per_mol": {"ωB97M-V electronic energy": 146.8, "spin–orbit shift": 0.0, "PBE0-D3(BJ) zero-point energy": 0.1, "heating to 298 K": -5.8}, "PBE0-D3(BJ)_entropy_at_298_K_J_per_mol_K": -131, "ωB97M-V_Gibbs_energy_at_1_bar_kJ_per_mol": {"298 K": 180, "500 K": 208, "700 K": 236}, "D3(BJ)_dispersion's_part_of_PBE0's_value_kJ_per_mol": -6.1}, "saddle_in_PBE0-D3(BJ)": {"imaginary_wavenumber_cm⁻¹": 845, "breaking": [{"bond": "F–H", "length_Å": 1.234, "order": 0.28}, {"bond": "Si–C", "length_Å": 2.193, "order": 0.4}], "forming": [{"bond": "C–H", "length_Å": 1.288, "order": 0.47}, {"bond": "Si–F", "length_Å": 2.055, "order": 0.22}], "moving_hydrogen's_intrinsic_charge_e": 0.34, "centre's_intrinsic_charge_e": 1.34, "atoms_Å": "Si 0.000 0.000 0.000; C -1.418 -1.205 1.160; H -2.303 -0.900 0.608; H -1.319 -0.640 2.083; H -1.566 -2.256 1.444; C -1.057 1.508 0.442; H -1.104 1.702 1.515; H -0.588 2.379 -0.027; H -2.079 1.445 0.061; C 1.638 0.368 0.809; H 1.617 0.056 1.856; H 1.841 1.441 0.789; H 2.448 -0.173 0.322; C -0.149 -0.100 -1.855; H -1.083 -0.597 -2.129; H 0.670 -0.672 -2.288; H -0.173 0.903 -2.287; F 0.636 -1.953 -0.078; H -0.389 -1.697 0.560"}}, "rates": {"method": "Transition-state theory for this one path, with no tunnelling or recrossing, for a free precursor molecule in 100 Pa of the co-reactant. It's capped where the step or its reverse would outrun the collisions of hard spheres 5 Å across. Where the two bind by over about 90 kJ/mol, most of the precursor can be held as their complex, and reacts more slowly than this. It's the forward rate alone, in the high-pressure limit, so a small molecule at a reactor's pressure can be far slower, and a surface far faster. The rates aren't checked against measurements, and an error of 10 kJ/mol changes one 8-fold at 300 °C. The methods share their entropies, whose error can be tenfold too, and isn't in the spread.", "200 °C": {"log10_of_the_rate_per_s": {"ωB97M-V": -12.6, "PBE0-D3(BJ)": -12.2, "r²SCAN-D4": -10.9, "ωB97M(2)": -13.5, "CCSD(T)": -14.1}, "spread_across_methods_in_powers_of_ten": 3.2, "in_ωB97M-V": {"set_by": "the saddle", "ΔH_kJ_per_mol": 140, "log10_of_the_prefactor_of_exp(−ΔH/RT)_per_s": 2.9}}, "300 °C": {"log10_of_the_rate_per_s": {"ωB97M-V": -9.8, "PBE0-D3(BJ)": -9.6, "r²SCAN-D4": -8.5, "ωB97M(2)": -10.6, "CCSD(T)": -11.1}, "spread_across_methods_in_powers_of_ten": 2.6, "in_ωB97M-V": {"set_by": "the saddle", "ΔH_kJ_per_mol": 140, "log10_of_the_prefactor_of_exp(−ΔH/RT)_per_s": 3.0}}, "400 °C": {"log10_of_the_rate_per_s": {"ωB97M-V": -7.9, "PBE0-D3(BJ)": -7.7, "r²SCAN-D4": -6.7, "ωB97M(2)": -8.5, "CCSD(T)": -9.0}, "spread_across_methods_in_powers_of_ten": 2.3, "in_ωB97M-V": {"set_by": "the saddle", "ΔH_kJ_per_mol": 140, "log10_of_the_prefactor_of_exp(−ΔH/RT)_per_s": 3.0}}}, "species": [{"species": "SiMe4", "name": "tetramethylsilane", "formula": "C4H12Si", "spin": "singlet", "starts_relaxed": {"by the learned potential": 16, "by DFT, until clearly higher": 1}, "in_PBE0-D3(BJ)": {"bonds_to_the_centre": [{"ligand": "Me", "count": 4, "distances_Å": {"Si–C": 1.875}, "bond_order": 0.89, "relaxed_force_constant_N_per_m": 283, "ligand's_intrinsic_charge_e": -0.3}], "angles_degrees": {"C–Si–C": [109]}, "centre's_charge_e": {"intrinsic": 1.2, "Bader": 2.85}, "dipole_moment_D": 0.0, "highest_filled_level_eV": -8.31, "orbital_gap_eV": 8.05, "zero_point_energy_kJ_per_mol": 386.2, "entropy_at_298_K_J_per_mol_K": 356, "strongest_harmonic_infrared_bands_[cm⁻¹,km/mol]": [[701, 35], [878, 372], [1272, 127], [3042, 24], [3127, 96]], "atoms_Å": "Si 0.000 0.000 0.000; C -0.855 -1.316 1.028; H -1.869 -1.500 0.667; H -0.923 -1.015 2.076; H -0.310 -2.262 0.988; C -0.970 1.602 0.102; H -1.040 1.956 1.133; H -0.495 2.389 -0.489; H -1.987 1.471 -0.275; C 1.735 0.277 0.657; H 1.714 0.607 1.698; H 2.259 1.040 0.077; H 2.325 -0.641 0.611; C 0.090 -0.564 -1.787; H -0.908 -0.733 -2.198; H 0.650 -1.497 -1.878; H 0.586 0.184 -2.411"}}, {"species": "HF", "name": "hydrogen fluoride", "formula": "HF", "smiles": "F", "spin": "singlet"}, {"species": "SiMe3F", "name": "fluorotrimethylsilane", "formula": "C3H9FSi", "spin": "singlet", "starts_relaxed": {"by the learned potential": 16, "by DFT, until clearly higher": 1}, "in_PBE0-D3(BJ)": {"bonds_to_the_centre": [{"ligand": "Me", "count": 3, "distances_Å": {"Si–C": 1.86}, "bond_order": 0.87, "relaxed_force_constant_N_per_m": 297, "ligand's_intrinsic_charge_e": -0.3}, {"ligand": "F", "count": 1, "distances_Å": {"Si–F": 1.615}, "bond_order": 0.65, "relaxed_force_constant_N_per_m": 473, "ligand's_intrinsic_charge_e": -0.57}], "angles_degrees": {"C–Si–C": [112], "C–Si–F": [107]}, "centre's_charge_e": {"intrinsic": 1.48, "Bader": 2.98}, "dipole_moment_D": 1.84, "highest_filled_level_eV": -8.59, "orbital_gap_eV": 8.31, "zero_point_energy_kJ_per_mol": 297.4, "entropy_at_298_K_J_per_mol_K": 352, "strongest_harmonic_infrared_bands_[cm⁻¹,km/mol]": [[767, 56], [867, 258], [913, 175], [1279, 124], [3134, 46]], "atoms_Å": "Si 0.000 0.000 0.000; C 0.758 -0.578 -1.597; H 1.051 0.270 -2.221; H 0.049 -1.184 -2.166; H 1.647 -1.185 -1.412; C -0.429 -1.427 1.113; H 0.450 -2.041 1.320; H -0.827 -1.074 2.066; H -1.184 -2.067 0.650; C -1.467 1.104 -0.296; H -1.873 1.477 0.646; H -2.263 0.562 -0.813; H -1.193 1.964 -0.910; F 1.115 0.883 0.765"}}, {"species": "CH4", "name": "methane", "formula": "CH4", "smiles": "C", "spin": "singlet"}], "run_times": ["search over shapes, conformers and spins, with the learned potential OrbMol-v2, 4 runs (2 to 17 atoms): 10 to 17 s each on 4 vCPUs (AMD EPYC).", "PBE0-D3(BJ) relaxations and vibrations, in the DFT code (17 atoms): 22 s on 8 vCPUs (AMD EPYC).", "single points in four functionals, with PBE0's charges and bond orders, in the DFT code, 2 runs (17 to 19 atoms): 38 to 53 s each on 8 vCPUs (AMD EPYC).", "PBE0-D3(BJ) relaxations and vibrations, in the DFT code, 3 runs (2 to 14 atoms): 4 to 35 s each on 4 vCPUs (AMD EPYC).", "single points in four functionals, with PBE0's charges and bond orders, in the DFT code, 3 runs (2 to 14 atoms): 9 to 53 s each on 4 vCPUs (AMD EPYC).", "CCSD(T) in a triple-zeta basis, and MP2 in a quadruple-zeta one, in the DFT code, 3 runs (14 to 19 atoms): 22 to 127 s each on 16 vCPUs (AMD EPYC).", "CCSD(T) in a triple-zeta basis, and MP2 in a quadruple-zeta one, in the DFT code, 2 runs (2 to 5 atoms): 3 to 5 s each on 4 vCPUs (AMD EPYC).", "search for the saddle point, with the learned potential OrbMol-v2 (19 atoms): 138 s on 4 vCPUs (AMD EPYC).", "PBE0-D3(BJ) saddle search and vibrations, in the DFT code (19 atoms): 29 s on 8 vCPUs (AMD EPYC)."]}